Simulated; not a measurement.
{"formula": "TlNbOBr4", "space_group": "C2", "property": "spin–orbit splittings at the band edges", "method": {"name": "r²SCAN with spin–orbit coupling", "program": "dft", "known_error": "In our tests on 11 semiconductors with no atom heavier than tellurium, r²SCAN's split-off energies were typically 5% under the measured ones (in Carrier and Wei, arXiv:cond-mat/0403409), while its gaps are usually too narrow, and its spin splittings have had only one test against measurement (Sakano et al., arXiv:1205.3005)."}, "notes": ["The bands, and so the gap, were made self-consistent with spin–orbit coupling, with no atom moved.", "Coordinates of k are in the reciprocal axes of the conventional cell.", "The remaining notes are on the crystal's structure and ground state.", "The gap of a halide in r²SCAN+rVV10 is typically 25 to 35% too narrow, by our tests."], "values": {"r²SCAN_gap_without_the_coupling_eV": 1.31, "r²SCAN_gap_with_the_coupling_eV": 1.25, "valence_top_at": "zone-boundary point k = (0, 0, 0.5)", "conduction_bottom_at": "near k = (0.06, 0.52, 0)", "valence_spin_splitting_meV": 0, "valence_spin_splitting_coefficient_α_eV_Å": 0.05, "conduction_spin_splitting_meV": 1}, "structure": {"cell": {"a": 13.062, "b": 3.97, "c": 7.656, "beta": 107.62}, "sites": [["Tl", "2a", 0, 0, 0], ["Nb", "2b", 0, 0.5547, 0.5], ["O", "2b", 0, 0.9997, 0.5], ["Br", "4c", 0.1421, 0.4896, 0.3358], ["Br", "4c", 0.1467, 0.4902, 0.8084]], "relaxed_in": "r²SCAN+rVV10", "starting_structure": "a calculated one from the Materials Project"}, "ground_state": {"method": "r²SCAN+rVV10", "program": "dft", "energy_above_hull_meV_per_atom": 0, "magnetic_order": "none"}, "notes_on_the_results": {"notes": ["Without the coupling, neither edge is a threefold level that lies clear of the other bands, so no split-off energy is given.", "Spins at the valence edge: the band's two branches lie within 1 meV of each other. Near the zone-boundary point k = (0, 0, 0.5) they part by 2αk, with a linear coefficient α of 0.05 eV Å roughly along [1 0 1], under 0.05 along [0 1 0], and next to nothing at right angles to both. The spins point towards the point or away from it, in a radial pattern, one way where k lies roughly along [0 0 1] and the other way where it lies across that. Their component along any one axis makes up at most 68% of their squared length, with each direction of k weighted by its splitting squared. Rashba's pattern makes up 2% of the spins' squared length, with the same weights.", "Spins at the conduction edge: the band's two branches lie within 1 meV of each other. The edge is a valley away from the k-points at which time reversal makes them meet, so it has no linear coefficient. Of such points the band comes nearest to the edge at the zone-boundary point k = (0.5, 0.5, 0), 2.3 meV higher, near which its branches part by 2αk, with α of 0.09 eV Å roughly along [0 0 1] and next to nothing across it."]}, "run_times": {"this_property": ["r²SCAN single point, 2 runs (7 atoms): 7 s (60 k-points) and 18 s (225 k-points) on 4 vCPUs (AMD EPYC).", "r²SCAN single point with band energies, 2 runs (7 atoms, 60 k-points): 8 s (bands at 12 k-points) and 17 s (bands at 88 k-points) on 4 vCPUs (AMD EPYC).", "r²SCAN+SOC single point with band energies (7 atoms, 60 k-points, with a search for the band edges over many further k-points): 19 s on 16 vCPUs (AMD EPYC).", "Together these used 8.4 vCPU-minutes."]}}